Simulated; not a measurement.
{"material": "amorphous SiO₂/largely crystalline HfO₂ with an oxide layer of 50% In and 50% Sr", "family": "dipole layers between amorphous silica and largely crystalline hafnia", "design": {"dopant": "Sr", "codopant": "In", "share": 50}, "added_cations_1e14_per_cm2": {"In": 3.63, "Sr": 3.63}, "method": "Learned potentials made this structure. NEP89 quenched the two films, and PET-MAD relaxed them, and then, with every mass set to 25 u, melted the middle of the stack at 5000 K, held it at 3200 K for 4.5 ps, cooled it to 1400 K in 9 ps and then to 100 K, and relaxed it. r²SCAN at 500 eV (PAW, Γ point, dipole correction) then relaxed it for up to 12 steps, towards 0.12 eV/Å. Atoms tagged 0 stayed where the potentials put them, and those tagged 2 moved as one body. The undoped stacks' and crystalline oxides' values were calculated beforehand in the DFT code, with the same PAW files. A threshold shift is the vacuum step of a blank, which is the same stack with a layer of HfO₂, less this stack's.", "check_against_measurements": "This method missed its check: for six elements, differences between mean shifts were 0.32 V off, where 0.25 was allowed and predicting no change gives 0.44. That supports a large change's direction, and not its size. The other quantities are unchecked. No measured shift was compared for In. Measured with Sr alone, in other stacks: the most negative of five caps of unknown dose (Kirsch et al., Applied Physics Letters, 2008), whose shifts were 0.25 to 0.6 V in size (Sivasubramani et al., VLSI Symposium 2007).", "limits": "There is no silicon channel, gate metal or fixed charge, and the layer was put at the interface by hand. The potentials have no explicit long-range electrostatics. PET-MAD's energies favour large dipoles more than r²SCAN's do, so it probably exaggerates differences between layers. The slab's free faces can set its gap. The melt's height is fixed by an assumed volume for each oxide, which the added thickness mostly repeats.", "note": "This is one small glass. Its step scatters from glass to glass by 0.6 to 1.2 V, depending on the layer, so only the mean of many is a prediction. A state's shares are as the DFT code divides it among the atoms, and another division would give other shares.", "zero_of_the_shifts": "The blank only adds HfO₂ to HfO₂, which should shift nothing, yet its vacuum step lies 0.26 ± 0.05 V from that of the stack with no layer, for an unknown cause. So the zero of these shifts is unsure by about that much, and those from the blank were mostly more negative than the measured ones.", "threshold_shift_of_all_cells_V": {"mean": -0.814, "standard_error": 0.07, "cells": 127, "mean_from_the_stack_with_no_layer": -0.549}, "r2SCAN": {"vacuum_step_hafnia_less_silica_eV": -1.952, "slab_gap_eV": 3.045, "highest_filled_state_shares": {"O": 0.93, "Si": 0.06, "Hf": 0.0, "In": 0.0, "Sr": 0.01}, "lowest_empty_state_shares": {"O": 0.59, "Si": 0.04, "Hf": 0.08, "In": 0.26, "Sr": 0.04}, "threshold_shift_V": 0.257, "largest_force_left_eV_per_angstrom": 0.097, "dopants": {"In": {"effective_coordination_number": 4.78, "oxygen_bond_angstrom": 2.12, "share_of_its_oxygens_on_Si": 0.56, "share_of_its_oxygens_on_Hf": 0.5}, "Sr": {"effective_coordination_number": 5.24, "oxygen_bond_angstrom": 2.565, "share_of_its_oxygens_on_Si": 0.77, "share_of_its_oxygens_on_Hf": 0.23}}, "Si_O_Si_bridges": 41, "oxygens_on_one_Si": 14, "O_O_bonds": 0}, "structure_from_the_learned_potentials": {"cell_angstrom": [10.5, 10.5, 29.0], "elements": "O O O O O Si Si O O O O O O O Si O O Si O O O Si Si Si Si O O Si O O O Si O Si O O O O O O O Si O O O Si O Si O O Si Si O O Si O Si O O Si Si O O O Si O Si O O Si O Si O O O O Hf Hf O Hf Hf O O O O O O O O Hf O O Hf Hf O Hf O Hf Hf O O O Hf O Hf Hf O Hf O Hf O O O O Hf O Hf Hf O Hf O Hf O Hf O O O O O O O O O O O O O O O Hf Hf Hf O O O In O Sr O Sr In O In In O O O Sr O O Sr O", "tags": "000100001100000111100001011101001111100100100110101111101101001110011110211212212211111222212122211111211222112122121222111211122212112221212112111111111111111111", "positions_angstrom": [[8.595, 2.858, 5.32], [7.49, 2.323, 7.63], [4.572, 2.184, 7.915], [6.832, 3.837, 14.193], [8.938, 7.068, 8.572], [7.246, 3.088, 6.221], [4.482, 1.883, 6.326], [7.182, 4.684, 6.504], [7.889, 5.595, 10.713], [4.926, 0.06, 9.476], [0.291, 10.341, 7.985], [3.583, 8.041, 5.868], [9.866, 8.601, 6.278], [5.073, 6.066, 6.432], [10.054, 2.414, 5.922], [8.351, 3.336, 12.101], [2.211, 5.803, 12.223], [4.399, 1.628, 9.463], [3.26, 0.806, 12.51], [5.875, 2.416, 5.641], [7.478, 7.368, 6.47], [3.532, 6.531, 6.472], [8.811, 2.454, 8.552], [4.76, 8.401, 16.044], [6.568, 6.095, 7.007], [9.029, 3.654, 9.596], [2.766, 1.441, 10.013], [2.978, 2.106, 13.472], [2.935, 6.519, 7.993], [3.317, 4.755, 10.14], [10.207, 0.818, 5.584], [3.209, 9.513, 6.456], [4.81, 5.604, 12.417], [10.426, 9.169, 11.646], [0.897, 10.484, 11.822], [3.221, 3.481, 12.62], [8.941, 1.12, 9.506], [2.65, 5.409, 5.659], [6.499, 6.269, 8.628], [5.255, 2.433, 10.516], [4.184, 0.282, 6.08], [2.167, 3.931, 6.2], [1.123, 6.022, 9.728], [8.343, 9.506, 8.097], [10.048, 2.59, 7.532], [7.679, 6.785, 9.639], [4.04, 2.041, 14.691], [9.527, 10.202, 8.994], [10.254, 5.064, 11.65], [0.786, 3.398, 5.496], [3.549, 4.845, 11.77], [2.387, 0.371, 11.185], [9.983, 9.201, 10.123], [4.718, 7.902, 9.967], [0.889, 6.18, 11.318], [2.064, 4.099, 7.834], [4.014, 9.189, 9.443], [2.883, 9.418, 10.69], [1.741, 9.798, 5.86], [8.9, 4.405, 11.008], [8.673, 8.107, 7.302], [3.147, 9.31, 8.058], [0.574, 7.684, 11.86], [10.019, 8.134, 18.008], [7.605, 8.459, 12.275], [3.262, 2.797, 5.795], [2.335, 5.307, 8.905], [7.556, 8.028, 10.682], [6.401, 9.48, 12.522], [8.33, 3.374, 13.771], [7.611, 7.242, 13.349], [0.245, 10.005, 6.394], [3.904, 2.812, 23.613], [7.671, 2.788, 19.924], [5.048, 4.491, 18.024], [1.462, 2.811, 23.674], [8.876, 1.06, 19.592], [2.612, 4.56, 23.248], [9.112, 8.06, 21.659], [0.848, 9.799, 18.105], [0.023, 6.31, 22.149], [9.153, 9.815, 23.61], [2.449, 6.317, 19.741], [10.223, 6.383, 19.99], [4.9, 7.284, 14.879], [4.989, 9.746, 19.8], [2.236, 1.112, 17.658], [9.152, 2.815, 23.612], [6.711, 2.812, 23.666], [2.611, 1.06, 23.247], [6.392, 1.063, 21.848], [10.247, 2.844, 20.024], [7.858, 4.562, 23.241], [3.572, 4.622, 19.454], [1.462, 9.809, 23.672], [0.025, 2.812, 22.143], [9.114, 1.069, 21.656], [0.919, 2.879, 18.244], [3.523, 1.068, 19.52], [5.947, 9.525, 16.266], [3.439, 9.293, 15.727], [0.156, 10.004, 16.085], [2.611, 8.059, 23.249], [4.893, 1.18, 17.918], [0.903, 6.364, 18.211], [5.273, 6.313, 22.139], [6.388, 4.563, 21.85], [7.858, 8.061, 23.241], [2.454, 9.868, 19.592], [6.265, 2.792, 18.455], [3.864, 1.063, 21.662], [10.132, 4.594, 18.208], [6.712, 6.313, 23.665], [3.905, 9.815, 23.619], [8.791, 8.068, 19.583], [3.863, 8.066, 21.662], [3.534, 8.012, 19.424], [7.861, 1.063, 23.239], [1.14, 1.061, 21.858], [0.027, 9.81, 22.143], [7.683, 6.219, 19.618], [8.802, 4.513, 19.66], [4.991, 2.764, 20.014], [5.274, 2.812, 22.14], [7.436, 1.118, 18.0], [9.393, 4.458, 14.317], [2.485, 2.805, 19.655], [1.138, 4.563, 21.862], [1.464, 6.31, 23.68], [3.907, 6.313, 23.616], [10.254, 9.786, 19.966], [6.712, 9.813, 23.667], [4.99, 6.381, 19.866], [7.738, 9.855, 19.819], [9.109, 4.568, 21.657], [3.86, 4.566, 21.659], [9.153, 6.312, 23.621], [10.253, 1.12, 18.172], [1.14, 8.057, 21.86], [6.355, 9.911, 18.272], [5.273, 9.813, 22.144], [6.347, 6.209, 18.076], [2.056, 8.054, 17.95], [6.389, 8.063, 21.85], [1.465, 2.158, 14.017], [6.284, 5.845, 14.167], [7.574, 4.283, 17.877], [1.326, 4.654, 14.711], [2.153, 4.632, 17.877], [8.947, 8.14, 15.719], [3.718, 0.743, 16.191], [0.21, 3.07, 16.309], [10.41, 1.332, 15.232], [9.041, 4.8, 16.343], [8.656, 1.847, 14.211], [9.085, 9.247, 12.569], [7.295, 6.158, 16.151], [4.334, 8.078, 12.337], [0.147, 6.225, 16.229], [7.321, 8.118, 18.072], [6.54, 1.336, 12.069], [4.735, 7.686, 17.593]]}, "structure_after_r2SCAN": {"cell_angstrom": [10.5, 10.5, 29.0], "elements": "O O O O O Si Si O O O O O O O Si O O Si O O O Si Si Si Si O O Si O O O Si O Si O O O O O O O Si O O O Si O Si O O Si Si O O Si O Si O O Si Si O O O Si O Si O O Si O Si O O O O Hf Hf O Hf Hf O O O O O O O O Hf O O Hf Hf O Hf O Hf Hf O O O Hf O Hf Hf O Hf O Hf O O O O Hf O Hf Hf O Hf O Hf O Hf O O O O O O O O O O O O O O O Hf Hf Hf O O O In O Sr O Sr In O In In O O O Sr O O Sr O", "tags": "000100001100000111100001011101001111100100100110101111101101001110011110211212212211111222212122211111211222112122121222111211122212112221212112111111111111111111", "positions_angstrom": [[8.595, 2.858, 5.32], [7.49, 2.323, 7.63], [4.572, 2.184, 7.915], [6.694, 3.767, 13.941], [8.938, 7.068, 8.572], [7.246, 3.088, 6.221], [4.482, 1.883, 6.326], [7.182, 4.684, 6.504], [7.931, 5.665, 10.731], [4.858, 0.087, 9.524], [0.291, 10.341, 7.985], [3.583, 8.041, 5.868], [9.866, 8.601, 6.278], [5.073, 6.066, 6.432], [10.054, 2.414, 5.922], [8.29, 3.282, 11.912], [2.206, 5.835, 12.162], [4.315, 1.646, 9.457], [3.207, 0.812, 12.367], [5.875, 2.416, 5.641], [7.478, 7.368, 6.47], [3.532, 6.531, 6.472], [8.811, 2.454, 8.552], [4.425, 8.35, 15.743], [6.568, 6.095, 7.007], [9.016, 3.738, 9.488], [2.643, 1.415, 9.907], [2.951, 2.082, 13.362], [2.935, 6.519, 7.993], [3.292, 4.724, 10.103], [10.207, 0.818, 5.584], [3.209, 9.513, 6.456], [4.791, 5.576, 12.306], [10.362, 9.153, 11.638], [0.836, 10.469, 11.806], [3.103, 3.512, 12.598], [8.982, 1.134, 9.508], [2.65, 5.409, 5.659], [6.499, 6.269, 8.628], [5.046, 2.484, 10.575], [4.184, 0.282, 6.08], [2.167, 3.931, 6.2], [1.118, 6.049, 9.698], [8.343, 9.506, 8.097], [10.048, 2.59, 7.532], [7.671, 6.813, 9.622], [4.139, 1.91, 14.453], [9.527, 10.202, 8.994], [10.28, 5.001, 11.593], [0.786, 3.398, 5.496], [3.513, 4.831, 11.71], [2.291, 0.347, 11.083], [9.966, 9.175, 10.108], [4.701, 7.918, 9.971], [0.859, 6.18, 11.28], [2.064, 4.099, 7.834], [3.99, 9.197, 9.44], [2.79, 9.387, 10.63], [1.741, 9.798, 5.86], [8.892, 4.413, 10.927], [8.673, 8.107, 7.302], [3.147, 9.31, 8.058], [0.488, 7.655, 11.872], [9.768, 8.128, 17.667], [7.501, 8.527, 12.182], [3.262, 2.797, 5.795], [2.335, 5.307, 8.905], [7.494, 8.096, 10.603], [6.302, 9.536, 12.476], [8.21, 3.334, 13.551], [7.499, 7.273, 13.213], [0.245, 10.005, 6.394], [3.623, 2.834, 23.26], [7.4, 2.8, 19.593], [4.82, 4.525, 17.674], [1.182, 2.833, 23.321], [8.625, 1.079, 19.233], [2.331, 4.583, 22.895], [8.831, 8.082, 21.306], [0.618, 9.797, 17.787], [-0.257, 6.332, 21.796], [8.872, 9.838, 23.256], [2.189, 6.32, 19.413], [9.949, 6.412, 19.655], [4.764, 7.212, 14.664], [4.726, 9.765, 19.478], [2.021, 1.076, 17.311], [8.871, 2.837, 23.259], [6.43, 2.835, 23.314], [2.33, 1.082, 22.894], [6.111, 1.085, 21.495], [9.975, 2.847, 19.671], [7.577, 4.584, 22.888], [3.338, 4.634, 19.102], [1.182, 9.831, 23.319], [-0.256, 2.834, 21.79], [8.834, 1.091, 21.303], [0.684, 2.892, 17.924], [3.266, 1.08, 19.181], [5.45, 9.634, 16.002], [3.095, 9.156, 15.262], [0.016, 9.949, 15.776], [2.33, 8.081, 22.896], [4.648, 1.203, 17.62], [0.665, 6.389, 17.899], [4.992, 6.335, 21.786], [6.107, 4.585, 21.497], [7.578, 8.084, 22.888], [2.196, 9.884, 19.283], [6.016, 2.808, 18.114], [3.583, 1.085, 21.309], [9.914, 4.613, 17.91], [6.431, 6.335, 23.312], [3.624, 9.837, 23.266], [8.518, 8.088, 19.221], [3.582, 8.089, 21.309], [3.277, 8.016, 19.114], [7.58, 1.085, 22.886], [0.859, 1.084, 21.505], [-0.254, 9.832, 21.79], [7.425, 6.234, 19.237], [8.536, 4.521, 19.316], [4.725, 2.812, 19.664], [4.993, 2.834, 21.787], [7.2, 1.138, 17.652], [9.228, 4.476, 14.052], [2.225, 2.812, 19.319], [0.857, 4.585, 21.509], [1.184, 6.332, 23.327], [3.626, 6.335, 23.263], [9.984, 9.808, 19.612], [6.431, 9.835, 23.314], [4.73, 6.393, 19.538], [7.478, 9.884, 19.489], [8.828, 4.59, 21.304], [3.58, 4.589, 21.306], [8.872, 6.334, 23.268], [10.012, 1.136, 17.804], [0.859, 8.079, 21.507], [6.092, 9.956, 17.968], [4.992, 9.836, 21.791], [6.107, 6.234, 17.705], [1.818, 8.074, 17.634], [6.108, 8.086, 21.497], [1.5, 2.075, 14.032], [6.2, 5.808, 13.929], [7.348, 4.264, 17.532], [1.192, 4.642, 14.466], [1.935, 4.639, 17.536], [8.942, 8.092, 15.267], [3.539, 0.577, 15.878], [-0.015, 3.102, 16.007], [10.268, 1.299, 15.025], [8.858, 4.793, 16.052], [8.507, 1.825, 14.054], [9.014, 9.243, 12.549], [7.158, 6.163, 15.867], [4.22, 8.086, 12.293], [-0.014, 6.218, 15.918], [7.02, 8.167, 17.719], [6.073, 1.434, 12.377], [4.432, 7.652, 17.278]]}, "run_times": ["melt and quench of 2 cells with the learned potential PET-MAD, 64 runs (162 atoms): 3,182 to 5,678 s each on 4 vCPUs (AMD EPYC, Intel Xeon).", "r²SCAN relaxation, 128 runs (162 atoms): 132 to 921 s each on 16 vCPUs (AMD EPYC, Intel Xeon).", "HSE06 single point, 4 runs (162 atoms): 503 to 770 s each on 16 vCPUs (AMD EPYC)."]}